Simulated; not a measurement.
{"what": "The least recoil energy that knocks O off a surface, as in sputtering and in the ion step of plasma atomic layer etching", "surface": "fluorinated bixbyite In₂O₃(111), with 3.4 bridging F per nm²", "kick": "It's given to the O atom, along the outward normal.", "series": "Other records change the material, its ending, the modifier, its coverage, the kicked atoms or the angle.", "method": "Born–Oppenheimer molecular dynamics in plane-wave PAW DFT, with r²SCAN in VASP, a cutoff of 400 eV and no dipole correction. It has Γ alone, Gaussian smearing of 0.08 eV, whose free energy it follows, and the PAW files F, In_d and O.", "search": "The kicked atoms are given one common velocity, and the rest start still, at 0 K. Velocity Verlet moves them on VASP's forces, with no thermostat and a time step that keeps each move under about 0.1 Å. As bonds stretch, the electrons are solved again from spin-polarised starts, and a lower state is taken. A trial near the threshold then goes back to about where that state became the lower. The energy that it still gains is added to the outward motion of the kicked atoms and their ligands. A trial ends once the leading atom has turned back, or has come clear, with whatever it carries, by 2.5 Å more than the covalent radii's sum and at least 4 Å, or by 0.8 Å less once it's over the whole slab and pulled by under 0.2 eV/Å. One that does neither in 1.6 ps or 700 steps, or that nears the slab's next image, counts as not leaving. One that is clear counts as leaving if it has energy to spare. That is its kinetic energy along the normal, less the binding that remains and the numerical drift of the total energy, of which a hot molecule, or one with atoms that weren't kicked, is charged only its rise's share. The binding comes from the slab and the fragment calculated apart, each neutral and as it stands. Kicks are tried until one that takes it off and one that doesn't lie within 6%. That assumes that a stronger kick never does less, which can fail where the atom runs into others or can take them with it. Where that seemed likely, a weaker kick was tried too.", "limits": "This is one site and one direction, and counts only the first flight. What leaves is taken to be neutral, and the electrons stay in their lowest state that was found. Their total spin is free to change, which a real flight may be too quick for, and would then cost more. There are no vibrations, which would spread the threshold, and no spin–orbit coupling, which would lower it for a heavy open-shell atom. It isn't the ion energy at which sputtering begins, since an ion passes on only part of its energy, and that has to be turned outwards.", "check_against_measurements": "Three thresholds in r²SCAN were checked against electron-beam damage. A threshold's largest part is the energy to free an atom, which was checked by 24 elements' cohesive energies, without zero-point or spin–orbit terms. In r²SCAN those are a mean of 0.36 eV (6%) off, and the differences between elements 0.51 eV (25%), of which 94% have the right sign. The three thresholds meet the marks that were set beforehand, and those differences miss theirs, of 20%. Neither check has a surface of this sort, so it's unchecked.", "slab": "In₄₈F₁₂O₆₆, over 178 Å². The slab was cut from the bulk crystal, with 3 trilayers, of which the lowest is held. Some of the top layer's O were each exchanged for two F, at places that were sought with the learned potential PET-MAD and ranked in r²SCAN+rVV10. Its back has the same ending, which is held too. Its lattice is r²SCAN+rVV10's, from our DFT code. Its free atoms were relaxed in r²SCAN in VASP, to a largest force of 0.04 eV/Å.", "threshold_in_r²SCAN": {"eV": 6.78, "between_eV": [6.595, 6.958], "found": "as the middle of those two kicks, to within 2.7%", "the_O_leaves_just_above_it_as": "O", "ratio_to_the_frozen_removal_energy": 1.08}, "the_kicked_atoms": {"about": "In r²SCAN, before the kick. Bonds are judged by distance, up to 1.25 times the covalent radii's sum, but none is counted between a compound's cations, and only one for an H on a non-metal. Bader's charges scatter by about 0.1 e between like atoms.", "kicked_mass_Da": 16.0, "depth_of_the_O_under_the_highest_atom_Å": 0.63, "bonds_to_the_rest_Å": {"O–In": [2.11, 2.13, 2.15]}, "Bader_charges_e": {"the_kicked_O": -1.21, "mean_of_the_atoms_that_hold_it": {"In": 1.93}}, "the_slab's_gap_on_these_k_points_eV": 1.75}, "frozen_removal_energy": {"about": "The energy to take the kicked atoms far away with every atom frozen, theirs and the slab's, as single points on the r²SCAN structure. The slab and the free atoms are each neutral, and each the lowest that a few starting spins led to. The other methods start from r²SCAN's electronic states, and only rVV10 has long-range dispersion. Nothing relaxes, so it's more than a desorption energy.", "eV": {"r²SCAN": 6.26, "r²SCAN+rVV10": 6.33, "PBEsol": 6.35, "RPBE": 5.55, "HSE06": 6.05}, "the_methods": "agree that it costs energy", "spread_eV": 0.79, "spread_%_of_r²SCAN's": 12.7, "moments_in_r²SCAN_μB": {"free O": 2, "the slab that is left": 0.0}}, "trials_in_r²SCAN": [{"kick_eV": 6.595, "outcome": "the O turned back", "after_fs": 109, "steps_calculated": 52, "highest_rise_Å": 2.71, "gained_by_changes_of_spin_state_eV": 0.01, "drift_of_the_total_energy_%_of_the_kick": -1.1}, {"kick_eV": 6.958, "outcome": "O leaves", "after_fs": 83, "steps_calculated": 46, "highest_rise_Å": 3.38, "kinetic_energy_along_the_normal_eV": 0.33, "binding_that_remains_eV": 0.12, "spare_eV": 0.15, "gained_by_changes_of_spin_state_eV": 0.03, "drift_of_the_total_energy_%_of_the_kick": 0.9}, {"kick_eV": 9.058, "outcome": "O leaves", "after_fs": 44, "steps_calculated": 37, "highest_rise_Å": 3.2, "kinetic_energy_along_the_normal_eV": 2.68, "binding_that_remains_eV": 0.13, "spare_eV": 2.48, "gained_by_changes_of_spin_state_eV": 0.15, "drift_of_the_total_energy_%_of_the_kick": 0.8}], "the_slowest_flight_that_left": {"about": "In r²SCAN, after the kick of 6.958 eV. The rise, the kinetic energy and the pull are along the normal, for the centre of mass of the kicked atoms with any ligands that hung on them, less any that have broken away. Their moment is that within the PAW spheres, which hold only part of it.", "columns": ["fs", "rise_Å", "kinetic_energy_eV", "the_cell's_potential_energy_eV", "pull_back_eV_per_Å", "moment_μB"], "rows": [[5.99, 0.54, 6.1, 0.87, 3.12, 0.0], [12.8, 1.07, 3.95, 2.97, 4.62, 0.0], [20.12, 1.5, 2.18, 4.6, 3.15, 0.63], [31.84, 2.02, 1.26, 5.37, 1.35, 1.22], [46.86, 2.53, 0.72, 5.92, 0.79, 1.34], [67.73, 3.06, 0.42, 6.12, 0.38, 1.43]], "hardest_pull_eV_per_Å": 4.62, "at_a_rise_of_Å": 1.07, "as_O_comes_clear": {"angle_from_the_normal_deg": 30, "kinetic_energy_of_its_sideways_motion_eV": 0.11, "kinetic_energy_of_the_slab_eV": 0.46, "largest_move_of_an_atom_of_the_slab_Å": 0.36}}, "least_energy_of_a_particle_that_could_give_the_kick": {"about": "By the kinematics of one elastic head-on collision, from the r²SCAN threshold. They hold only for one direct hit from behind the atom, as by an electron that has crossed a thin foil, and aren't thresholds for a plasma's ions.", "an_ion_eV": {"He": 10.6, "Ne": 6.87, "Ar": 8.3, "Kr": 12.6, "Xe": 17.5}, "an_electron_keV": 47.2}, "tests_of_the_method": {"The frozen removal energy in r²SCAN on a shifted 2×2 mesh": {"eV": 6.47, "difference_eV": 0.22, "difference_%": 3.5}, "The frozen removal energy in r²SCAN with harder or semicore PAW files at 600 eV": {"eV": 6.27, "difference_eV": 0.01, "difference_%": 0.2}}, "structure": {"about": "In Å, with atoms counted from 0.", "cell": [[14.324, 0.0, 0.0], [-7.162, 12.405, 0.0], [0.0, 0.0, 22.6]], "symbols": ["F", "F", "F", "F", "F", "F", "O", "O", "O", "O", "O", "O", "O", "O", "O", "In", "In", "In", "In", "In", "In", "In", "In", "In", "In", "In", "In", "In", "In", "In", "In", "O", "O", "O", "O", "O", "O", "O", "O", "O", "O", "O", "O", "O", "O", "O", "O", "O", "O", "O", "O", "O", "O", "O", "O", "In", "In", "In", "In", "In", "In", "In", "In", "In", "In", "In", "In", "In", "In", "In", "In", "O", "O", "O", "O", "O", "O", "O", "O", "O", "O", "O", "O", "O", "O", "O", "O", "O", "O", "O", "O", "O", "O", "O", "O", "In", "In", "In", "In", "In", "In", "In", "In", "In", "In", "In", "In", "In", "In", "In", "In", "O", "O", "O", "O", "O", "O", "O", "O", "O", "F", "F", "F", "F", "F", "F"], "positions": [[5.206, 8.733, 2.0], [12.12, 3.526, 2.0], [4.151, 0.143, 2.001], [1.662, 9.144, 2.285], [-1.592, 9.274, 2.285], [-0.077, 6.39, 2.285], [0.23, 12.391, 2.653], [3.451, 6.006, 2.653], [-3.689, 6.41, 2.653], [7.274, 6.145, 2.839], [8.844, 3.03, 2.839], [5.36, 3.228, 2.839], [8.93, 9.038, 2.889], [10.521, 0.148, 2.889], [2.026, 3.216, 2.889], [3.485, 8.084, 3.189], [-1.586, 11.382, 3.19], [-1.907, 5.341, 3.19], [5.366, 5.315, 3.258], [9.079, 5.097, 3.258], [7.034, 1.99, 3.258], [10.812, 2.217, 3.339], [6.994, 8.256, 3.339], [3.672, 1.93, 3.34], [-0.003, 8.269, 3.432], [1.789, 11.287, 3.535], [1.715, 5.209, 3.535], [-3.512, 8.311, 3.536], [-5.401, 10.977, 3.654], [5.042, 11.591, 3.654], [0.352, 2.24, 3.654], [12.827, 1.309, 3.797], [6.772, 10.455, 3.797], [1.878, 0.639, 3.798], [3.502, 10.012, 4.106], [-3.265, 10.432, 4.107], [-0.246, 4.362, 4.107], [5.2, 7.438, 4.201], [5.278, 0.785, 4.202], [11.001, 4.179, 4.202], [1.661, 7.307, 4.317], [-0.001, 10.191, 4.318], [-1.668, 7.31, 4.318], [7.315, 2.242, 5.343], [5.44, 4.944, 5.343], [8.718, 5.217, 5.343], [10.549, 1.846, 5.556], [3.481, 2.341, 5.555], [7.445, 8.213, 5.557], [1.931, 4.874, 5.725], [-3.91, 8.291, 5.726], [1.971, 11.643, 5.726], [0.288, 2.02, 5.845], [5.263, 11.647, 5.846], [-5.562, 11.14, 5.845], [10.494, 4.055, 6.22], [5.423, 1.284, 6.221], [5.559, 7.062, 6.22], [6.885, 10.179, 6.18], [2.06, 0.874, 6.178], [12.531, 1.349, 6.181], [7.156, 4.134, 6.396], [-0.005, 4.139, 6.332], [3.574, 10.332, 6.331], [-3.58, 10.335, 6.331], [3.82, 4.212, 6.503], [8.756, 1.206, 6.505], [8.897, 6.981, 6.505], [1.785, 6.924, 6.49], [0.271, 10.49, 6.49], [-2.061, 7.394, 6.49], [1.89, 9.024, 6.821], [-0.294, 6.254, 6.819], [-1.603, 9.532, 6.819], [-3.259, 12.371, 6.962], [5.179, 9.038, 6.965], [-1.929, 3.397, 6.964], [3.76, 6.425, 7.159], [10.843, 5.932, 7.16], [6.876, 0.046, 7.16], [5.596, 3.034, 7.418], [8.889, 3.331, 7.416], [6.988, 6.034, 7.418], [1.663, 0.974, 8.331], [7.171, 10.476, 8.333], [12.649, 0.957, 8.335], [3.332, 4.08, 8.514], [9.026, 7.476, 8.515], [9.12, 0.849, 8.516], [0.252, 3.928, 8.559], [-3.889, 10.218, 8.56], [3.631, 10.661, 8.559], [-1.872, 7.63, 8.867], [0.38, 10.211, 8.868], [1.489, 6.97, 8.869], [-0.351, 6.034, 9.022], [2.11, 9.087, 9.025], [-1.764, 9.691, 9.021], [-3.663, 12.354, 9.148], [-1.71, 3.058, 9.149], [5.367, 9.398, 9.15], [0.0, 0.0, 9.198], [10.649, 6.344, 9.374], [7.328, 0.008, 9.374], [3.503, 6.053, 9.375], [7.277, 6.283, 9.511], [5.237, 3.161, 9.512], [8.961, 2.958, 9.51], [1.893, 2.926, 9.5], [8.748, 9.3, 9.498], [10.84, 0.178, 9.499], [-2.017, 5.056, 9.812], [3.792, 8.132, 9.814], [-1.778, 11.624, 9.811], [8.964, 5.052, 9.93], [5.462, 5.238, 9.932], [7.052, 2.115, 9.931], [10.893, 2.252, 10.071], [3.662, 1.842, 10.071], [6.925, 8.309, 10.072], [0.058, 1.88, 10.384], [5.51, 11.503, 10.381], [-5.558, 11.425, 10.381], [-4.126, 8.145, 10.701], [2.173, 4.757, 10.702], [1.957, 11.904, 10.701]], "held_atoms": [0, 1, 2, 3, 4, 5, 6, 7, 8, 9, 10, 11, 12, 13, 14, 15, 16, 17, 18, 19, 20, 21, 22, 23, 24, 25, 26, 27, 28, 29, 30, 31, 32, 33, 34, 35, 36, 37, 38, 39, 40, 41, 42], "kicked_atoms": [117], "direction_of_the_kick": [0, 0, 1], "moves_of_over_0.2_Å_by_the_end_of_the_trial_at_6.958_eV": {"O 85": [-0.08, 0.08, 0.27], "O 88": [0.24, 0.2, 0.17], "In 110": [0.03, -0.15, 0.19], "O 117": [-0.38, -0.57, 3.38]}}, "run_times": ["r²SCAN relaxation in VASP (126 atoms): 1,113 s on 32 vCPUs (AMD EPYC).", "single point in VASP (r²SCAN), 8 runs (125 to 126 atoms): 167 to 1,134 s each on 32 vCPUs (AMD EPYC, Intel Xeon).", "single points of a free atom or molecule in VASP, in several spin states (r²SCAN), 2 runs (1 atoms): 37 to 46 s each on 16 vCPUs (AMD EPYC).", "a leg of a r²SCAN trajectory in VASP, 9 runs (126 atoms): 1,915 to 6,237 s each on 32 vCPUs (AMD EPYC, Intel Xeon).", "single points in VASP (r²SCAN, r²SCAN+rVV10, PBEsol, RPBE), 2 runs (125 to 126 atoms): 310 to 611 s each on 32 vCPUs (AMD EPYC).", "single points of a free atom or molecule in VASP, in several spin states (r²SCAN, r²SCAN+rVV10, PBEsol, RPBE) (1 atoms): 45 s on 16 vCPUs (AMD EPYC).", "r²SCAN single point in VASP, with Bader's charges by critic2 (126 atoms): 297 s on 32 vCPUs (AMD EPYC).", "single points in VASP (r²SCAN, HSE06), 2 runs (125 to 126 atoms): 1,625 to 2,102 s each on 32 vCPUs (AMD EPYC).", "single points of a free atom or molecule in VASP, in several spin states (r²SCAN, HSE06) (1 atoms): 55 s on 16 vCPUs (AMD EPYC)."]}